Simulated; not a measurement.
{"formula": "Nb3Pb", "space_group": "Pm-3n", "property": "relaxed structure and ground state", "method": {"name": "PBE", "program": "VASP 6.6.1", "in_general": "The crystal is relaxed with density functional theory in VASP, a plane-wave PAW code, using PBE, a GGA functional, with spin. DFT starts from a learned potential's guess (PET-MAD or PET-OMat) where that lies near the starting structure, and from the starting structure too where the guess goes far. A few collinear magnetic orders are tried wherever a moment survives, and the relaxation keeps the starting symmetry unless such an order lowers it. All this is at 0 K, for perfectly ordered crystals, without zero-point energy, spin–orbit coupling, a Hubbard U or long-range dispersion forces. VASP gives the energies, forces and stresses, and our own optimiser moves the atoms and the cell, with the stress corrected for the finite cutoff."}, "values": {"volume_Å3_per_atom": 19.38, "density_g_per_cm3": 10.41, "formation_energy_eV_per_atom": 0.118, "band_gap_eV": 0.0, "magnetic_order": "none"}, "structure": {"cell": {"a": 5.372}, "sites": [["Nb", "6c", 0.25, 0, 0.5], ["Pb", "2a", 0, 0, 0]], "relaxed_in": "PBE", "starting_structure": "a measured one from the Crystallography Open Database", "before_relaxation": {"space_group": "Pm-3n", "cell": {"a": 5.27}, "sites": [["Nb", "6c", 0.25, 0, 0.5], ["Pb", "2a", 0, 0, 0]]}}, "measured": ["Measured at an unlisted temperature: a = 5.270 Å (Monatshefte für Chemie 94, 473, 1963; COD 1523834). The relaxed volume is 5.9% larger."], "notes_on_the_results": {"notes": ["Relaxed Nb₃Pb: space group Pm-3n, 8 atoms in the primitive cell, 19.38 Å³ per atom, 10.41 g/cm³", "Neighbours: Nb has 10 Nb (2 at 2.69 and 8 at 3.29 Å) and 4 Pb at 3.00 Å. Pb has 12 Nb at 3.00 Å [icosahedron].", "Formation energy: 0.118 eV per atom, from bcc Nb (space group Im-3m) and fcc Pb (space group Fm-3m).", "Magnetism: no moments. No lower state came from starting with parallel or opposed spins.", "Band gap (PBE): none, so it is a metal. The density of states at the Fermi level, averaged over about 0.1 eV, is 1.79 per eV per atom."]}, "run_times": {"this_calculation": ["VASP, PBE single point, 6 runs (8 atoms): from 39 s (500 k-points) to 1.9 min (256 k-points, light settings) on 16 vCPUs, summing to 7.3 min.", "VASP, PBE single point, 3 runs (16 atoms, 128 k-points, spin-polarised, light settings): 2.6 to 4.8 min each on 32 vCPUs (AMD EPYC), summing to 11 min.", "The learned potential PET-OMat, finite-difference Hessian to precondition DFT's relaxation (8 atoms): 11 s on 4 vCPUs (AMD EPYC).", "VASP, PBE relaxation (8 atoms, 128 k-points, 2 steps): 81 s on 16 vCPUs (AMD EPYC).", "VASP, PBE single point with band energies (8 atoms, 500 k-points, bands at 48 k-points): 1.9 min on 16 vCPUs (AMD EPYC).", "Together these used 8.8 vCPU-hours."]}}